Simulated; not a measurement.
{"formula": "Ca3Ce2ThP6", "space_group": "C2/m", "property": "electric field gradients and quadrupole couplings", "method": {"name": "r²SCAN+rVV10", "program": "dft", "known_error": "In our tests on 74 crystals, 83 quadrupole couplings of various elements lay typically 10% from the measured ones, and within 25% four times in five, though small ones can be far off."}, "notes": ["The gradients are for atoms at rest. Vzz is the tensor's principal value of largest size. A coupling is the size of eQVzz/h, for the isotope's tabulated quadrupole moment Q (Stone, IAEA, INDC(NDS)-0833, 2021). A site's number counts its element's sites in the structure's order.", "Spin–orbit coupling is left out, which can move the gradients at and beside Ce and Th. In our tests it moved some heavy elements' by next to nothing, and Bi's in Bi₂Se₃ by over half.", "We haven't compared a gradient at Th with measurement, so the known error doesn't cover it.", "The remaining notes are on the crystal's structure and ground state.", "r²SCAN leaves the 4f electron of trivalent Ce at the Fermi level, which can make an insulator a metal. A partly filled 4f shell has several states in r²SCAN, and a calculation can end in one that is up to 0.1 eV per atom above the lowest."], "caution": "The crystal's structure or ground state is in some doubt; see the notes after the results.", "values": {"sites": {"Ca1": {"Vzz_1e21_V_per_m2": -0.64, "asymmetry": 0.29, "Vzz_axis": "at 30° to its shortest bond (to P)", "isotope": "43Ca", "quadrupole_coupling_size_MHz": 0.634, "highest_NQR_line_MHz": 0.135}, "Ca2": {"Vzz_1e21_V_per_m2": -0.53, "asymmetry": 0.37, "Vzz_axis": "at 49° to its shortest bond (to P)", "isotope": "43Ca", "quadrupole_coupling_size_MHz": 0.526, "highest_NQR_line_MHz": 0.111}, "Ce": {"Vzz_1e21_V_per_m2": 4.75, "asymmetry": 0.03}, "Th": {"Vzz_1e21_V_per_m2": 11.2, "asymmetry": 0.03, "isotope": "229Th", "quadrupole_coupling_size_MHz": 839, "highest_NQR_line_MHz": 252}, "P1": {"Vzz_1e21_V_per_m2": 0.92, "asymmetry": 0.76}, "P2": {"Vzz_1e21_V_per_m2": 0.88, "asymmetry": 0.78}}}, "structure": {"cell": {"a": 7.185, "b": 12.444, "c": 7.074, "beta": 109.79}, "sites": [["Ca", "2a", 0, 0, 0], ["Ca", "4g", 0, 0.3335, 0], ["Ce", "4h", 0, 0.1667, 0.5], ["Th", "2d", 0, 0.5, 0.5], ["P", "4i", 0.241, 0, 0.7358], ["P", "8j", 0.2472, 0.3312, 0.735]], "relaxed_in": "r²SCAN+rVV10", "starting_structure": "a calculated one from the Alexandria database"}, "ground_state": {"method": "r²SCAN+rVV10", "program": "dft", "energy_above_hull_meV_per_atom": 1, "magnetic_order": "none"}, "notes_on_the_results": {"notes": ["The remaining notes are on the crystal's structure and ground state.", "At its size, the gap in r²SCAN+rVV10 is typically 20 to 40% too narrow, by our tests, and can be under half the real one.", "Its Ce comes out tetravalent, with no moment, which is doubtful in a compound without N, O, F or Cl: in our tests Ce was trivalent in all 30 such compounds that had a gap and a measured structure, though most of their formulas ask for that. So the real crystal, if it exists, may have moments on Ce, and then a narrower gap or none, whatever the method's usual error."]}, "run_times": {"this_property": ["r²SCAN+rVV10 single point with electric field gradients (12 atoms, 135 k-points): 26 s on 16 vCPUs (Intel Xeon)."]}}